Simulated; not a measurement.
{"formula": "Sc6Ni5Zn", "space_group": "Cmmm", "property": "orbital make-up of the electronic states", "method": {"name": "r²SCAN, with Löwdin's projections of the states", "program": "our DFT code", "known_error": "In our tests on 61 crystals, our DFT code and VASP agreed within 0.05 eV on a centre and 1 point on a share nine times in ten, but another choice of orbitals often changes a share by 10 to 60% of itself, and typically moves a centre by 0.1 eV, or by 0.3 for an early metal's d and 0.7 for a metal's p."}, "notes": ["Our DFT code projects the states on free atoms' orbitals, made orthogonal by Löwdin's method, and our own script averages over energy, so counts and shares are approximate.", "A shell's centre is the mean energy of the middle 80% of its filled states, over all its element's atoms, and its marks are the means around their 10% and 90% points. Its count includes its share of the bonds, so a formally empty shell has one too.", "In our tests against measurement (in arXiv:1505.05245 and arXiv:2007.11150), r²SCAN put the d states of Zn and Cd 1.6 to 3.2 eV too high.", "Energies are from the Fermi level, and states are counted down to −12 eV, or −17 for Sc 3d and Zn 3d. A shell may have gaps between its marks, so its centre is a mean and needn't be a level. Weight in a distant band can pull a mark far out, and the centre too.", "Densities of states are of both spins, and are converged to about 5%, except beside narrow peaks and in dips. Those at the Fermi level are averaged over about 0.1 eV, so beside a steep edge they take in its tail.", "The rest of the states lies in shells that aren't named, such as most elements' outer s, or in no orbital, as between the atoms. Most metals' empty p shells aren't projected on, so their neighbours' counts and shares take in part of that weight.", "The d shell of Sc is wide enough to take in part of the neighbours' states, so its weight in the filled states and at the Fermi level can be too high."], "values": {"filled_shells": {"Sc 3d": {"electrons_per_atom": 2.0, "centre_eV": -2.07, "lower_mark_eV": -3.8, "upper_mark_eV": -0.4}, "Ni 3d": {"electrons_per_atom": 8.9, "centre_eV": -2.07, "lower_mark_eV": -2.8, "upper_mark_eV": -1.2}, "Zn 3d": {"electrons_per_atom": 9.9, "centre_eV": -7.52, "lower_mark_eV": -7.6, "upper_mark_eV": -7.5}}, "states_at_the_fermi_level_per_eV_per_atom": 0.65, "mean_states_per_eV_per_atom_in_ranges_from_the_fermi_level": {"−1.5 to 0 eV": 0.64, "−0.3 to 0 eV": 0.64, "0 to 0.3 eV": 0.68, "0 to 1.5 eV": 0.9}, "shares_at_the_fermi_level_percent": {"Sc 3d": 42, "Ni 3d": 29, "the rest": 28}, "states_at_the_fermi_level_per_eV_per_atom_of_its_element": {"Sc 3d": 0.55, "Ni 3d": 0.46, "Zn 3d": 0.012}}, "structure": {"cell": {"a": 4.489, "b": 13.47, "c": 6.363}, "sites": [["Sc", "4k", 0, 0, 0.2419], ["Sc", "8n", 0, 0.3302, 0.2466], ["Ni", "2b", 0.5, 0, 0], ["Ni", "4i", 0, 0.1667, 0], ["Ni", "4j", 0, 0.1658, 0.5], ["Zn", "2c", 0.5, 0, 0.5]], "relaxed_in": "r²SCAN", "starting_structure": "a calculated one from the Alexandria database"}, "ground_state": {"method": "r²SCAN", "program": "our DFT code", "energy_above_hull_meV_per_atom": 12, "magnetic_order": "none"}, "notes_on_the_results": {"notes": ["Within 1.5 eV of the Fermi level the density of states, per eV and atom and averaged over about 0.1 eV, is highest (1.78) at +1.15 eV. It stays above half of that from +0.78 to +1.28 eV. Within 1.5 eV of the Fermi level it is lowest (0.27) at +1.45 eV."]}, "run_times": {"this_property": ["Our DFT code, r²SCAN single point with density of states (12 atoms, 384 k-points, 2,816-point k-mesh for the density of states): 50 s on 16 vCPUs (AMD EPYC)."]}}